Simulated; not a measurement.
{"formula": "Fe2P", "space_group": "P-62m", "property": "magnetic ground state among collinear orders", "method": {"name": "r²SCAN", "program": "dft", "known_error": "On metals of V to Ni other than oxides and halides in our tests, it told rightly whether a magnet has a net moment or is an antiferromagnet in 82 of 96, made strong magnets' net moments 14% too large on average, and gave moments to 13 of 22 that have no magnetic order. Its competing phases and elements may have used one too. Put on one zero, their energies agreed within 0.13 meV per atom in nine of ten, but about one magnetic run in fifty ended in another state."}, "notes": ["The moments are spins alone, and a site's is that within a sphere whose radius is about 0.4 of its atom's shortest bond.", "A label such as Fe1 counts that element's sites, in the structure's order.", "Moments that are too large can reverse the polarisation's sign, as they do in iron.", "A real form can lie above another if it is made at high pressure or temperature. DFT can also misrank two forms, as r²SCAN puts rutile above anatase, and hcp Co above bcc.", "r²SCAN puts the magnetic metals Cr, Fe and Co too low in energy beside many of their compounds, so one that has been made can seem unstable, most of all where that element is among its competing phases.", "In our tests r²SCAN made most magnetic metals' net moments too large, a few by over half. A weak moment can be several times too large, and even a large one may not be real."], "caution": "Some of these results are doubtful; see the notes after them.", "values": {"magnetic_order": "ferromagnetic", "kind_of_order_is_decided_in_this_method": true, "net_moment_μB_per_formula_unit": 3.14, "magnetisation_T": 1.11, "site_moments_μB": {"Fe1": 2.46, "Fe2": 0.84, "P1": -0.05, "P2": -0.05}, "spin_polarisation_at_fermi_level_percent": -62, "list_of_orders": [{"order": "parallel spins", "energy_meV_per_magnetic_atom": 0}, {"order": "spins opposed in none of the Fe1–Fe2 pairs at 2.56 Å, 2/3 of the Fe2–Fe2 pairs at 2.58 Å, none of the Fe1–Fe1 pairs at 3.40 Å and none at 4.14 Å", "energy_meV_per_magnetic_atom": 47}, {"order": "spins opposed in none of the Fe1–Fe2 pairs at 2.56 Å, 2/3 of the Fe2–Fe2 pairs at 2.58 Å, none of the Fe1–Fe1 pairs at 3.40 Å and 2/3 at 4.14 Å", "energy_meV_per_magnetic_atom": 53}, {"order": "spins opposed in all of the Fe1–Fe2 pairs at 2.56 Å, none of the Fe2–Fe2 pairs at 2.58 Å, none of the Fe1–Fe1 pairs at 3.40 Å and none at 4.14 Å", "energy_meV_per_magnetic_atom": 153}]}, "measured": ["The measured magnetic order is ferromagnetic, at 10 K, by neutron diffraction, on a powder (Cedervall et al., Physical Review B, 2019).", "The measured net moment is 2.94 μB per formula unit, by magnetisation measurements, on a single crystal (Fujii et al., Journal of the Physical Society of Japan, 1977).", "The measured ordered moment of its Fe atoms is 2.2 μB, the largest, at the site with five P neighbours, by neutron diffraction (quoted by Wiendlocha et al., arXiv:0808.0975, 2008).", "A real order can be non-collinear, or repeat over a longer distance than any of the few arrangements that are calculated.", "A measured moment includes the orbital part, which a calculation without spin–orbit coupling leaves out.", "An ordered moment that is measured by neutrons includes the orbital part, and in an antiferromagnet is lowered by zero-point fluctuations of the spins, while a calculated one is the spin within a sphere.", "Measured: saturation moment per atom 0.98 μB (hexagonal).", "Measured: saturation moment per atom 0.98 μB (single crystal, 4.2 K, magnetization along the principal axes)."], "structure": {"cell": {"a": 5.783, "c": 3.403}, "sites": [["Fe", "3f", 0.413, 0, 0], ["Fe", "3g", 0.7429, 0, 0.5], ["P", "1a", 0, 0, 0], ["P", "2d", "1/3", "2/3", 0.5]], "relaxed_in": "r²SCAN", "starting_structure": "a measured one from the Crystallography Open Database"}, "ground_state": {"method": "r²SCAN", "program": "dft", "energy_above_hull_meV_per_atom": 19}, "notes_on_the_results": {"notes": ["By their coarse meshes of k-points, the list's energies can be several meV off.", "The polarisation is averaged over about 0.1 eV, and is negative since it favours the minority spin.", "Another structure of this formula, one built by analogy with a form of Co₂P, in space group Pnma, lies 12 meV per atom below the crystal.", "This is the lowest state found from 15 collinear starts. The list's distances and energies, per Fe, are from rougher runs with fewer k-points, on the structure relaxed from parallel spins. With the two compared states relaxed and with the full k-points, the best other state lies 35 meV per Fe higher. The list leaves out further states, from +82 up.", "By our own fit to the orders' energies, the couplings compete. So a non-collinear order, which this search leaves out, may be lower."]}}